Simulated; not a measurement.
{"formula": "BaMgCdAs2", "space_group": "P3m1", "property": "orbital make-up of the electronic states", "method": {"name": "r²SCAN+rVV10, with Löwdin's projections of the states", "program": "our DFT code", "known_error": "In our tests on 61 crystals, our DFT code and VASP agreed within 0.05 eV on a centre and 1 point on a share nine times in ten, but another choice of orbitals often changes a share by 10 to 60% of itself, and typically moves a centre by 0.1 eV, or by 0.3 for an early metal's d and 0.7 for a metal's p."}, "notes": ["Our DFT code projects the states on free atoms' orbitals, made orthogonal by Löwdin's method, and our own script averages over energy, so counts and shares are approximate.", "A shell's centre is the mean energy of the middle 80% of its filled states, over all its element's atoms, and its marks are the means around their 10% and 90% points. Its count includes its share of the bonds, so a formally empty shell has one too.", "In our tests against measurement (in arXiv:1505.05245 and arXiv:2007.11150), r²SCAN put the d states of Zn and Cd 1.6 to 3.2 eV too high.", "Energies are from the valence-band top, and states are counted down to −17 eV. A shell may have gaps between its marks, so its centre is a mean and needn't be a level. Weight in a distant band can pull a mark far out, and the centre too.", "The shares of the highest filled and the lowest empty state are means over any states that are degenerate with them. Those within 0.3 eV can differ, since a flatter band nearby can outweigh that state.", "The empty d shell of Ba is projected on for the shares, and not for the counts.", "The d shell of Ba is wide enough to take in part of the neighbours' states, so its weight in the filled states can be too high.", "These states are calculated without spin–orbit coupling, which would split Ba 5p."], "caution": "Some of these results are doubtful; see the notes after them.", "structure": {"cell": {"a": 4.493, "c": 7.704}, "sites": [["Ba", "1a", 0, 0, 0], ["Mg", "1b", "1/3", "2/3", 0.3801], ["Cd", "1c", "2/3", "1/3", 0.6287], ["As", "1b", "1/3", "2/3", 0.7352], ["As", "1c", "2/3", "1/3", 0.2713]], "relaxed_in": "r²SCAN+rVV10", "starting_structure": "a calculated one from the Open Quantum Materials Database"}, "values": {"filled_shells": {"Ba 5p": {"electrons_per_atom": 6.0, "centre_eV": -13.19, "lower_mark_eV": -13.5, "upper_mark_eV": -12.3}, "Cd 4d": {"electrons_per_atom": 10.0, "centre_eV": -8.55, "lower_mark_eV": -9.0, "upper_mark_eV": -8.1}, "As 4s": {"electrons_per_atom": 1.8, "centre_eV": -10.09, "lower_mark_eV": -11.2, "upper_mark_eV": -7.0}, "As 4p": {"electrons_per_atom": 4.9, "centre_eV": -1.88, "lower_mark_eV": -4.0, "upper_mark_eV": -0.7}}, "shares_within_0.3_eV_of_the_valence_band_top_percent": {"As 4p": 90, "Ba 5d": 4, "Cd 4d": 2, "the rest": 4}, "shares_within_0.3_eV_of_the_conduction_band_bottom_percent": {"Ba 5d": 25, "As 4s": 16, "As 4p": 11, "the rest": 48}, "shares_of_the_highest_filled_state_percent": {"As 4p": 94, "Cd 4d": 3, "the rest": 3}, "shares_of_the_lowest_empty_state_percent": {"As 4s": 28, "Ba 5d": 4, "As 4p": 2, "the rest": 65}}, "ground_state": {"method": "r²SCAN+rVV10", "program": "our DFT code", "energy_above_hull_meV_per_atom": 0, "magnetic_order": "none"}, "notes_on_the_results": {"notes": ["The highest energy at which Ba 5p holds most of the states is −12.90 eV, and the next band begins 1.85 eV above that.", "The rest of the states lies in shells that aren't named, such as most elements' outer s, or in no orbital, as between the atoms. At the conduction-band bottom it is so large that the named shells are a poor description. Most metals' empty p shells aren't projected on, so their neighbours' counts and shares take in part of that weight.", "The remaining notes are on the crystal's structure and ground state.", "At its size, the gap in r²SCAN+rVV10 is typically 20 to 40% too narrow, by our tests, and can be under half the real one."]}, "run_times": {"this_property": ["Our DFT code, r²SCAN+rVV10 single point with density of states, 2 runs (5 atoms, 196 k-points, 1,568-point k-mesh for the density of states): 9 to 10 s each on 16 vCPUs (AMD EPYC).", "Of these, the runs added for the analysis of the shells (methods run: r²SCAN+rVV10) used 2.7 vCPU-minutes.", "Of these, the runs added for the analysis of the band edges (methods run: r²SCAN+rVV10) used 2.4 vCPU-minutes.", "A calculation may also rest on runs that weren't added for it."]}}